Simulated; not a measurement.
{"formula": "Fr2AgF6", "space_group": "I4/mmm", "property": "refractive index and optical absorption", "method": {"name": "r²SCAN by independent particles, moved to HSE06's gap, without excitons, local fields, phonons or spin–orbit coupling", "program": "dft", "known_error": "We have no test on magnets, and in our tests on 54 other crystals with direct gaps over 1.2 eV, it missed the refractive index measured below the gap by 3% on average."}, "notes": ["The onsets share the error of HSE06's gap. We have no test on such magnets, and in our tests on 44 magnetic insulators of 3d metals HSE06 missed the measured gap by 0.7 eV on average.", "The remaining notes are on the crystal's structure and ground state.", "Nearly all the compounds of Fr from which the hull is built are copies of like elements' compounds, so a missing competing phase is likelier than usual.", "r²SCAN can choose the wrong magnetic order, or give one to a crystal that really has none."], "caution": "Some of these results are doubtful; see the notes after them.", "structure": {"cell": {"a": 6.676, "c": 8.892}, "sites": [["Fr", "4d", 0, 0.5, 0.25], ["Ag", "2a", 0, 0, 0], ["F", "4e", 0, 0, 0.2134], ["F", "8h", 0.2144, 0.2144, 0]], "relaxed_in": "r²SCAN", "starting_structure": "a guess, made by putting other elements into another crystal's structure, with its cell estimated from like compounds, by learned potentials and a fit to DFT's volumes"}, "values": {"refractive_index_at_long_wavelengths": 1.69, "electronic_permittivity": 2.86, "refractive_index_at_589_nm": 1.66, "refractive_index_at_589_nm_by_polarisation": {"across c": 1.69, "along c": 1.61}, "birefringence_at_long_wavelengths": 0.008, "birefringence_at_589_nm": 0.153, "abbe_number": null, "onset_of_direct_absorption_at_1_per_μm_eV": 2.02, "onset_above_band_gap_eV": 0.02, "onset_of_direct_absorption_at_10_per_μm_eV": 4.05, "direct_absorption_at_589_nm_per_μm": 1.9, "efficiency_of_an_ideal_solar_cell_0.5_μm_thick_by_direct_absorption_percent": 6.9}, "ground_state": {"method": "r²SCAN", "program": "dft", "energy_above_hull_meV_per_atom": 0, "magnetic_order": "antiferromagnetic", "kind_of_order_is_decided_in_this_method": false}, "notes_on_the_results": {"notes": ["Every transition is moved up by 1.43 eV, which makes the least direct gap 2.01 eV, as in HSE06. That is also its band gap, to within 0.02 eV.", "The transition across r²SCAN's least direct gap is forbidden or nearly so: its Kane energy 2|p|²/m is under 0.01 eV. No transition at that point up to 3.0 eV higher has a mean Kane energy of 1 eV.", "Some polarisation reaches 1 per μm at 2.01 eV, and each has done so by 2.39 eV. But they don't all reach it at once until 3.73 eV.", "Up to 9 eV, the mean ε₂, smoothed by 0.1 eV, has peaks of 2.0 at 4.2 eV, 4.1 at 4.8 eV, 4.9 at 5.7 eV and 3.2 at 6.2 eV.", "Light of 589 nm lies above the direct gap, so the index there is the real part of a complex one, which we haven't tested and which can change fast with the wavelength. The mean index rises by 0.0285 from 656 to 486 nm, for an Abbe number of 23.1, which doesn't count, since the crystal absorbs at or near those wavelengths.", "Sunlight (AM1.5G) offers 14.5 mA/cm² above the band gap of 2.00 eV, of which a film 500 nm thick on a mirror, with no reflection at its front, absorbs 4.5. With only the radiative loss of a perfect absorber with that gap, a film's efficiency would be 6.9%. That is as uncertain as the absorption near the edge.", "The shift exceeds the gap that it corrects, so the strength of the absorption near the edge is uncertain. Where that absorption is strong, the index is uncertain too, even at long wavelengths. In a magnet one shift for all transitions is crude, and those within an ion's own shell, which colour many such crystals, are missing.", "The order of its spins splits polarisations that the given structure makes alike, so the spread of the onsets is unsure, and the birefringence may owe something to that order.", "The remaining notes are on the crystal's structure and ground state.", "The crystal's relaxation began in space group Fm-3m with 9 atoms in the primitive cell, and didn't keep that symmetry.", "The magnetic order is undecided, since the lowest states are too close to rank with confidence.", "Without a U, the gap in r²SCAN of a compound with moments on an open d shell can be several times too narrow."]}, "run_times": {"this_property": ["HSE06 single point with band energies (18 atoms, 16 k-points, bands at 3 k-points, spin-polarised): 29 s on 32 vCPUs (Intel Xeon).", "r²SCAN single point with independent-particle optics, 2 runs (18 atoms, 108 k-points, spin-polarised): 25 s (1 k-point for the optics, 26 empty bands) and 13 min (75 empty bands, k·p interpolation between the k-points) on 16 vCPUs (Intel Xeon).", "Together these used 3.9 vCPU-hours."]}}